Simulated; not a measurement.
{"series": "Core levels of the products of the adsorption of light diatomic gases on bare CoSi₂(111), ending in a Si–Co–Si trilayer", "what_changes": "the molecule", "about": "These values are gathered from the members' own records, and the series may have further members that aren't given here. A pair of members is compared in the methods that have both. The methods disagree on it if two put it in opposite orders, each by more than any stated margin, and it's otherwise too close to tell if one is within that margin. Signs are counted likewise. A percentage is null where the mean size is within the margin. Agreement between methods doesn't show that they're right.", "quantities": [{"quantity": "shift from the substrate's own line, of a surface atom that the species has changed, in eV", "methods_and_checks": ["Plane-wave PAW DFT in VASP 6.6.1, as the difference of total energies with and without a core hole, corrected on a surface for the hole's periodic images. Each functional takes the same structure, which r²SCAN+rVV10 in our DFT code relaxed, mostly from a learned potential's proposal. Each element's binding energies are tied to one measured line, so the functionals' agreement on their size shows little, and it's their changes between members that test them. The runs have a frozen core, and on our test molecules r²SCAN's 2p shifts of Al, Si, P and S were on average 6 to 7% larger than all-electron PySCF's, by up to 0.6 eV, and some metals' were off by as large a share or more. A small shift whose initial- and final-state parts nearly cancel can be off by a larger one. A member with unlike atoms of an element gives the sort that its note names. Unless the quantity names an element, that atom can be of another element from one member to the next, as the one that binds comes first. Outside metals each face has its own zero, its vacuum level, so a change of binding energy between faces includes that of their potentials, and spectra wouldn't show it as it stands. Members can differ in their site and coverage, and their own records have the known errors."], "members": [{"member": "H2", "note": "2p3/2 of surface Co bonded to 2 H and 7 Si; its sort is unchecked against measurements", "r²SCAN": 0.1, "RPBE": 0.08, "PBEsol": 0.08}, {"member": "O2", "note": "2p3/2 of surface Si bonded to 2 Co and Si, and to O of the species; its sort is unchecked against measurements", "r²SCAN": -0.16, "RPBE": -0.19, "PBEsol": -0.13}], "agreement": {"margin": 0.1, "all methods": {"on_each_member's_sign": {"agree": 1, "disagree": 0, "too_close_to_tell": 1}, "on_each_pair's_order": {"agree": 1, "disagree": 0}}, "RPBE against r²SCAN": {"on_each_member's_sign": {"agree": 1, "disagree": 0, "too_close_to_tell": 1}, "on_each_pair's_order": {"agree": 1, "disagree": 0}, "mean_difference": -0.025, "mean_absolute_difference_as_percent_of_the_mean_size": 19.2, "mean_absolute_difference_in_changes_between_members_as_percent_of_their_mean_size": 3.8}, "PBEsol against r²SCAN": {"on_each_member's_sign": {"agree": 1, "disagree": 0, "too_close_to_tell": 1}, "on_each_pair's_order": {"agree": 1, "disagree": 0}, "mean_difference": 0.005, "mean_absolute_difference_as_percent_of_the_mean_size": 19.2, "mean_absolute_difference_in_changes_between_members_as_percent_of_their_mean_size": 19.2}}}]}